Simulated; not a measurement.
{"reaction": "TaF5(PH3) → TaF5 + PH3", "what": "Loss of PH3 from pentafluoro(phosphine)tantalum as a neutral molecule, in the gas", "ligands": {"PH3": "phosphine"}, "about": "Each species is calculated as one uncharged molecule in vacuum, in its lowest form found, whatever its form in a real solid, liquid or vapour. Molecules are chosen to fill series, and some have never been made.", "series": ["Loss of L from TaF5L as a neutral molecule, in the gas"], "method": {"program": "The DFT code, in Gaussian basis sets, with all electrons and scalar relativity (X2C).", "structures": "Shapes, conformers and spins were searched with the learned potential OrbMol-v2. The lowest few of each spin were then relaxed in PBE0-D3(BJ), which also gave the harmonic vibrations. That used x2c-TZVPPall on C and H, and the energies' basis on other atoms.", "energies": "Single points on those structures, each with a search for lower electronic states, in x2c-TZVPPall (quadruple zeta from K on) with added diffuse functions, and with no counterpoise correction. Open shells are unrestricted, and so is a singlet where that lowers it. Each species has the spin that is lowest in ωB97M-V, which is the main method. ωB97M(2) is a double hybrid.", "CCSD(T)": "On restricted Hartree–Fock orbitals, in x2c-TZVPPall, plus MP2's change on going to x2c-QZVPPall with added diffuse functions. Hf to Hg instead have cc-pwCVTZ-PP and cc-pwCVQZ-PP, with core potentials. The valence is correlated, with any shells just under it, and the rest is frozen. It isn't extrapolated to a complete basis.", "thermal_terms": "An ideal gas at 1 bar, of rigid rotors with PBE0-D3(BJ)'s unscaled harmonic vibrations. The entropy of modes under about 100 cm⁻¹ is damped by Grimme's formula. Only one conformer counts, so entropies and free energies of floppy molecules are rough. All the methods share these terms, and the spin–orbit shift.", "charges_and_bond_orders": "Intrinsic charges and spin populations come from the DFT code's own form of intrinsic atomic orbitals, and bond orders are Wiberg–Mayer indices in similar orbitals.", "spin_orbit_coupling": "Its shift is that of self-consistent two-component PBE0, in a triple-zeta basis with spin–orbit core potentials on heavy atoms. A light degenerate radical has its first-order lowering instead, and a free F, Cl or Br atom has its hydride's shift plus that lowering (an atom's from the DFT code's built-in PBE atom)."}, "check_against_measurements": "This reaction counts as unchecked, as the check had too few cases like it. On 25 measured binding enthalpies of neutral ligands (mostly CO on transition metals, and amines and ethers on group 13), ωB97M-V is off by a mean of 13 kJ/mol (12%), and misses the marks that were set beforehand.", "check_of_the_search": "Of 139 random reactions that were searched again, with 2.5 times the effort and other random starts, 0 of 263 species and 2 of 32 saddles came out over 4 kJ/mol lower. The largest fall in a barrier was 41 kJ/mol (13%). The reaction enthalpies moved by a mean of 0.1 kJ/mol (0.04%). That leaves out 1 whose repeat hadn't ended.", "products_less_reactants": {"enthalpy_at_298_K_kJ_per_mol": {"ωB97M-V": 54.5, "PBE0-D3(BJ)": 55.9, "r²SCAN-D4": 54.2, "ωB97M(2)": 59.7, "CCSD(T)": 56.9}, "agreement": "The 5 values agree on its sign. They span 6 kJ/mol, or 10% of ωB97M-V's.", "its_parts_kJ_per_mol": {"ωB97M-V electronic energy": 61.6, "spin–orbit shift": -0.4, "PBE0-D3(BJ) zero-point energy": -7.0, "heating to 298 K": 0.2}, "PBE0-D3(BJ)_entropy_at_298_K_J_per_mol_K": 132, "ωB97M-V_Gibbs_energy_at_1_bar_kJ_per_mol": {"298 K": 15, "500 K": -13, "700 K": -40}, "D3(BJ)_dispersion's_part_of_PBE0's_value_kJ_per_mol": 9.3}, "the_broken_bond_in_PBE0-D3(BJ)": {"ligand": "PH3", "distances_Å": {"Ta–P": 2.791}, "bond_order": 0.39, "relaxed_force_constant_N_per_m": 63, "ligand's_intrinsic_charge_e": 0.24, "ligand's_Bader_charge_e": 0.16, "electronic_energy_to_part_the_unrelaxed_fragments_kJ_per_mol": 100, "their_relaxation_afterwards_kJ_per_mol": {"the rest": -30, "the ligand": -7}}, "ceilings_on_the_rate": {"method": "A rough ceiling, as no path was searched: the equilibrium constant, times the rate at which the two products would rejoin if every collision of hard spheres 5 Å across did so, and at most kT/h. A barrier to rejoining, a change of spin or the need to line up makes the real rate lower, perhaps by powers of ten. It's the forward rate alone, in the high-pressure limit, so a small molecule at a reactor's pressure can be far slower, and a surface far faster. The rates aren't checked against measurements, and an error of 10 kJ/mol changes one 8-fold at 300 °C. The methods share their entropies, whose error can be tenfold too, and isn't in the spread.", "200 °C": {"log10_of_the_rate_per_s": {"ωB97M-V": 10.8, "PBE0-D3(BJ)": 10.7, "r²SCAN-D4": 10.9, "ωB97M(2)": 10.3, "CCSD(T)": 10.6}, "spread_across_methods_in_powers_of_ten": 0.6, "in_ωB97M-V": {"set_by": "the products' parting", "ΔH_kJ_per_mol": 52, "log10_of_the_prefactor_of_exp(−ΔH/RT)_per_s": 16.6}}, "300 °C": {"log10_of_the_rate_per_s": {"ωB97M-V": 11.9, "PBE0-D3(BJ)": 11.7, "r²SCAN-D4": 11.9, "ωB97M(2)": 11.4, "CCSD(T)": 11.6}, "spread_across_methods_in_powers_of_ten": 0.5, "in_ωB97M-V": {"set_by": "the products' parting", "ΔH_kJ_per_mol": 50, "log10_of_the_prefactor_of_exp(−ΔH/RT)_per_s": 16.4}}, "400 °C": {"log10_of_the_rate_per_s": {"ωB97M-V": 12.6, "PBE0-D3(BJ)": 12.4, "r²SCAN-D4": 12.6, "ωB97M(2)": 12.2, "CCSD(T)": 12.4}, "spread_across_methods_in_powers_of_ten": 0.4, "in_ωB97M-V": {"set_by": "the products' parting", "ΔH_kJ_per_mol": 49, "log10_of_the_prefactor_of_exp(−ΔH/RT)_per_s": 16.3}}}, "species": [{"species": "TaF5(PH3)", "name": "pentafluoro(phosphine)tantalum", "formula": "H3F5PTa", "spin": "singlet", "starts_relaxed": {"by the learned potential": 32, "by DFT, until clearly higher": 1}, "in_PBE0-D3(BJ)": {"bonds_to_the_centre": [{"ligand": "F", "count": 4, "distances_Å": {"Ta–F": 1.879}, "bond_order": 0.78, "relaxed_force_constant_N_per_m": 416, "ligand's_intrinsic_charge_e": -0.49}, {"ligand": "F", "count": 1, "distances_Å": {"Ta–F": 1.845}, "bond_order": 0.85, "relaxed_force_constant_N_per_m": 487, "ligand's_intrinsic_charge_e": -0.43}, {"ligand": "PH3", "count": 1, "distances_Å": {"Ta–P": 2.791}, "bond_order": 0.39, "relaxed_force_constant_N_per_m": 63, "ligand's_intrinsic_charge_e": 0.24}], "angles_degrees": {"F–Ta–F": [88, 100, 160, 161], "F–Ta–P": [79, 80, 81, 179]}, "centre's_charge_e": {"intrinsic": 2.14, "Bader": 3.21}, "dipole_moment_D": 4.28, "highest_filled_level_eV": -9.59, "orbital_gap_eV": 7.77, "zero_point_energy_kJ_per_mol": 99.3, "entropy_at_298_K_J_per_mol_K": 428, "strongest_harmonic_infrared_bands_[cm⁻¹,km/mol]": [[221, 117], [645, 471], [688, 146], [712, 78], [983, 43]], "atoms_Å": "Ta 0.000 0.000 0.000; F 1.622 -0.738 -0.595; F -0.747 -1.721 -0.076; F -1.745 0.696 -0.026; F 0.355 0.114 1.807; F 0.625 1.685 -0.553; P -0.512 -0.119 -2.741; H -1.389 0.838 -3.283; H -1.074 -1.287 -3.287; H 0.579 0.045 -3.615"}}, {"species": "TaF5", "name": "tantalum pentafluoride", "formula": "F5Ta", "spin": "singlet", "starts_relaxed": {"by the learned potential": 16, "by DFT, until clearly higher": 3}, "in_PBE0-D3(BJ)": {"bonds_to_the_centre": [{"ligand": "F", "count": 2, "distances_Å": {"Ta–F": 1.873}, "bond_order": 0.8, "relaxed_force_constant_N_per_m": 454, "ligand's_intrinsic_charge_e": -0.48}, {"ligand": "F", "count": 3, "distances_Å": {"Ta–F": 1.839}, "bond_order": 0.87, "relaxed_force_constant_N_per_m": 495, "ligand's_intrinsic_charge_e": -0.44}], "angles_degrees": {"F–Ta–F": [90, 120, 180]}, "centre's_charge_e": {"intrinsic": 2.27, "Bader": 3.25}, "dipole_moment_D": 0.01, "highest_filled_level_eV": -12.26, "orbital_gap_eV": 9.85, "zero_point_energy_kJ_per_mol": 29.5, "entropy_at_298_K_J_per_mol_K": 350, "strongest_harmonic_infrared_bands_[cm⁻¹,km/mol]": [[105, 9], [208, 47], [241, 27], [664, 292], [715, 344]], "atoms_Å": "Ta 0.000 0.000 0.000; F 1.099 0.159 1.508; F -1.099 -0.156 -1.509; F -0.525 1.751 0.200; F -0.945 -1.343 0.828; F 1.469 -0.407 -1.029"}}, {"species": "PH3", "name": "phosphine", "formula": "H3P", "smiles": "P", "spin": "singlet"}], "run_times": ["search over shapes, conformers and spins, with the learned potential OrbMol-v2, 3 runs (4 to 10 atoms): 8 to 44 s each on 4 vCPUs (AMD EPYC).", "PBE0-D3(BJ) relaxations and vibrations, in the DFT code (10 atoms): 177 s on 8 vCPUs (AMD EPYC).", "single points in four functionals, with PBE0's charges and bond orders, in the DFT code (10 atoms): 100 s on 8 vCPUs (AMD EPYC).", "PBE0-D3(BJ) relaxations and vibrations, in the DFT code, 2 runs (4 to 6 atoms): 8 to 264 s each on 4 vCPUs (AMD EPYC).", "single points in four functionals, with PBE0's charges and bond orders, in the DFT code, 2 runs (4 to 6 atoms): 8 to 43 s each on 4 vCPUs (AMD EPYC).", "PBE0 single points without and with spin–orbit coupling, in the DFT code, 3 runs (4 to 10 atoms): 3 to 12 s each on 4 vCPUs (AMD EPYC).", "CCSD(T) in a triple-zeta basis, and MP2 in a quadruple-zeta one, in the DFT code, 2 runs (6 to 10 atoms): 29 to 191 s each on 16 vCPUs (AMD EPYC).", "CCSD(T) in a triple-zeta basis, and MP2 in a quadruple-zeta one, in the DFT code (4 atoms): 4 s on 4 vCPUs (AMD EPYC).", "PBE0-D3(BJ) single points of the two unrelaxed fragments, in the DFT code (6 atoms): 12 s on 4 vCPUs (AMD EPYC)."]}